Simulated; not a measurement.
{"formula": "CsGdMgS3", "space_group": "Cmcm", "property": "orbital make-up of the electronic states", "method": {"name": "r²SCAN+rVV10, with Löwdin's projections of the states", "program": "our DFT code", "known_error": "In our tests on 61 crystals, our DFT code and VASP agreed within 0.05 eV on a centre and 1 point on a share nine times in ten, but another choice of orbitals often changes a share by 10 to 60% of itself, and typically moves a centre by 0.1 eV, or by 0.3 for an early metal's d and 0.7 for a metal's p."}, "notes": ["Our DFT code projects the states on free atoms' orbitals, made orthogonal by Löwdin's method, and our own script averages over energy, so counts and shares are approximate.", "A shell's centre is the mean energy of the middle 80% of its filled states, over all its element's atoms, and its marks are the means around their 10% and 90% points. Its count includes its share of the bonds, so a formally empty shell has one too.", "r²SCAN puts Gd's filled 4f states about 3 eV too high, and its empty ones too low.", "Energies are from the valence-band top, and states are counted down to −12 eV, or −17 for Cs 5p, Gd 5d and S 3p. A shell may have gaps between its marks, so its centre is a mean and needn't be a level. Weight in a distant band can pull a mark far out, and the centre too.", "The shares of the highest filled and the lowest empty state are means over any states that are degenerate with them. Those within 0.3 eV can differ, since a flatter band nearby can outweigh that state.", "The rest of the states lies in shells that aren't named, such as most elements' outer s, or in no orbital, as between the atoms. Most metals' empty p shells aren't projected on, so their neighbours' counts and shares take in part of that weight.", "The empty d shell of Cs isn't projected on, so the other atoms' shares take in part of that weight.", "The d shell of Gd is wide enough to take in part of the neighbours' states, so its weight in the filled states can be too high.", "These states are calculated without spin–orbit coupling, which would split Cs 5p and Gd 4f.", "The remaining notes are on the crystal's structure and ground state.", "The gap in r²SCAN+rVV10 is typically 20 to 30% too narrow, by our tests.", "r²SCAN+rVV10 can choose the wrong magnetic order, or give one to a crystal that really has none."], "structure": {"cell": {"a": 4.123, "b": 15.237, "c": 10.847}, "sites": [["Cs", "4c", 0, 0.2632, 0.25], ["Gd", "4a", 0, 0, 0], ["Mg", "4c", 0, 0.5415, 0.25], ["S", "4c", 0, 0.9519, 0.25], ["S", "8f", 0, 0.3838, 0.5557]], "relaxed_in": "r²SCAN+rVV10", "starting_structure": "a calculated one from the Open Quantum Materials Database"}, "values": {"filled_shells": {"Cs 5p": {"electrons_per_atom": 6.0, "centre_eV": -7.35, "lower_mark_eV": -7.7, "upper_mark_eV": -7.2}, "Gd 5d": {"electrons_per_atom": 1.8, "centre_eV": null, "lower_mark_eV": null, "upper_mark_eV": -1.0}, "Gd 4f": {"electrons_per_atom": 7.1, "centre_eV": -3.73, "lower_mark_eV": -3.8, "upper_mark_eV": -3.7}, "S 3p": {"electrons_per_atom": 5.1, "centre_eV": -1.38, "lower_mark_eV": -2.8, "upper_mark_eV": -0.3}}, "shares_within_0.3_eV_of_the_valence_band_top_percent": {"S 3p": 93, "Gd 4f": 3, "Gd 5d": 1, "the rest": 4}, "shares_within_0.3_eV_of_the_conduction_band_bottom_percent": {"Gd 4f": 90, "Gd 5d": 6, "S 3p": 1, "the rest": 3}, "shares_of_the_highest_filled_state_percent": {"S 3p": 94, "Gd 4f": 3, "the rest": 3}, "shares_of_the_lowest_empty_state_percent": {"Gd 4f": 74, "Gd 5d": 17, "S 3p": 2, "the rest": 8}}, "ground_state": {"method": "r²SCAN+rVV10", "program": "our DFT code", "energy_above_hull_meV_per_atom": 42, "magnetic_order": "antiferromagnetic"}, "notes_on_the_results": {"notes": ["Part of Gd 5d lies far down, among the s bands, which pull its lower mark down to −11.1 eV, and can pull its centre too, which comes out at −2.94 eV, so neither is given as a value.", "The highest energy at which Cs 5p holds most of the states is −7.02 eV, and the next band begins 3.20 eV above that."]}, "run_times": {"this_property": ["Our DFT code, r²SCAN+rVV10 single point with density of states (24 atoms, 48 k-points, 280-point k-mesh for the density of states, spin-polarised): 65 s on 16 vCPUs (AMD EPYC)."]}}